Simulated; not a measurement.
{"formula": "C5H8N4OS", "space_group": "P2_1/c", "property": "Bader charges", "method": {"name": "r²SCAN+rVV10, with Bader's analysis of the density", "program": "our DFT code", "known_error": "In our tests on over 100 crystals, our DFT code's and VASP's mean charges of an element differed by 0.01 e in the median, and by about 0.3 e at most, in perchlorates, where our DFT code's match a calculation with all the electrons."}, "notes": ["Sites are numbered by element in the order of the structure's list, and are given only where an element's atoms differ by 0.05 e or more.", "A Bader charge is not an oxidation state: in a salt it's usually smaller, and in an alloy it also counts how the atoms share the space.", "Our own script averages the atoms' charges, and gives any maximum of the density on a bond between two like atoms of a non-metal or metalloid to those atoms.", "The remaining notes are on the crystal's structure and ground state.", "In a crystal of molecules, the gap in r²SCAN+rVV10 was typically 35 to 45% narrower than by G₀W₀ in our tests."], "structure": {"cell": {"a": 4.956, "b": 18.639, "c": 7.928, "beta": 90.74}, "sites": [["C", "4e", 0.084, 0.1629, 0.3755], ["C", "4e", 0.0536, 0.6265, 0.4108], ["C", "4e", 0.0962, 0.6806, 0.2715], ["C", "4e", 0.2403, 0.0868, 0.5689], ["C", "4e", 0.2652, 0.2079, 0.4501], ["H", "4e", 0.0468, 0.7339, 0.3201], ["H", "4e", 0.0951, 0.5562, 0.673], ["H", "4e", 0.1679, 0.5183, 0.1237], ["H", "4e", 0.2305, 0.4947, 0.555], ["H", "4e", 0.3077, 0.2368, 0.9204], ["H", "4e", 0.308, 0.6807, 0.2336], ["H", "4e", 0.4226, 0.0257, 0.7476], ["H", "4e", 0.4653, 0.6102, 0.4398], ["O", "4e", 0.1737, 0.1121, 0.0346], ["N", "4e", 0.0702, 0.0948, 0.4416], ["N", "4e", 0.2649, 0.0276, 0.6636], ["N", "4e", 0.2633, 0.5447, 0.6048], ["N", "4e", 0.2753, 0.5943, 0.4711], ["S", "4e", 0.4306, 0.164, 0.614]], "relaxed_in": "r²SCAN+rVV10", "starting_structure": "a measured one from the Crystallography Open Database"}, "values": {"mean_charges_e": {"C": 0.57, "H": 0.33, "O": -1.27, "N": -1.09, "S": 0.18}, "charges_of_unlike_sites_e": {"C1": 0.49, "C2": 1.51, "C3": 0.0, "C4": 1.09, "C5": -0.27, "H1": 0.07, "H2": 0.43, "H3": 0.51, "H4": 0.43, "H5": 0.12, "H6": 0.06, "H7": 0.49, "H8": 0.52, "N1": -1.31, "N2": -1.35, "N3": -0.75, "N4": -0.96}, "mean_basin_volumes_Å3": {"C": 8.4, "H": 4.1, "O": 16.7, "N": 15.1, "S": 26.9}}, "ground_state": {"method": "r²SCAN+rVV10", "program": "our DFT code", "energy_above_hull_meV_per_atom": 186, "magnetic_order": "none"}, "notes_on_the_results": {"notes": ["The basins leave out 2% of the cell, where the density is under 0.001 electrons per bohr³.", "The remaining notes are on the crystal's structure and ground state.", "Its volume ends 6% smaller than in the measured structure from which it began. The calculation leaves out thermal and zero-point expansion."]}, "run_times": {"this_property": ["Our DFT code, r²SCAN+rVV10 single point with Bader charges (76 atoms, 64 k-points): 39 s on 16 vCPUs (AMD EPYC)."]}}